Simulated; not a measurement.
{"formula": "Sr2CaMoN4", "space_group": "Pmn2_1", "property": "band gap", "method": {"name": "HSE06, without phonons or spin–orbit coupling, but for the values that name the coupling", "program": "dft", "known_error": "In our tests on 150 semiconductors to which it gave 1 to 4 eV, HSE06 missed the measured gap by 0.3 eV on average, and was up to about 1 eV too narrow in ionic ones."}, "notes": ["HSE06's band edges were sought on its k-mesh, at points where the ground state's bands lie at or near their edges, and where its own levels pointed to a narrower gap. So a place that symmetry doesn't fix is usually taken from those bands, and is only rough.", "Coordinates of k are in the reciprocal axes of the conventional cell."], "values": {"band_gap_eV": 3.12, "gap_type": "indirect, but nearly direct", "valence_top_at": "zone-boundary point k = (0, 0.5, 0)", "conduction_bottom_at": "near k = (0, 0.3, 0)", "least_direct_gap_eV": 3.15, "least_direct_gap_at": "zone-boundary point k = (0, 0.5, 0)", "band_gap_with_spin_orbit_eV": 3.12}, "structure": {"cell": {"a": 7.679, "b": 6.891, "c": 5.567}, "sites": [["Sr", "4b", 0.2437, 0.1753, 0], ["Ca", "2a", 0, 0.3581, 0.4923], ["Mo", "2a", 0, 0.6703, 0.9641], ["N", "2a", 0, 0.411, 0.0662], ["N", "2a", 0, 0.6623, 0.6357], ["N", "4b", 0.2098, 0.8035, 0.0379]], "relaxed_in": "r²SCAN", "starting_structure": "a calculated one from the Alexandria database"}, "ground_state": {"method": "r²SCAN", "program": "dft", "energy_above_hull_meV_per_atom": 67, "band_gap_eV": 2.44, "magnetic_order": "none"}, "notes_on_the_results": {"notes": ["At their nearest, the two edges' k-points lie 0.18 Å⁻¹ apart.", "Spin–orbit coupling doesn't change the gap in r²SCAN on this structure, and so is taken not to change HSE06's."]}, "run_times": {"this_property": ["HSE06 single point with band energies (16 atoms, 36 k-points, bands at 7 k-points): 34 s on 16 vCPUs (AMD EPYC).", "r²SCAN+SOC single point with band energies (16 atoms, 36 k-points, with a search for the band edges over many further k-points): 73 s on 16 vCPUs (AMD EPYC).", "Together these used 29 vCPU-minutes.", "Of these, the runs added for a study of the band edges with spin–orbit coupling (methods run: r²SCAN+SOC) used 19 vCPU-minutes.", "A calculation may also rest on runs that weren't added for it."]}}